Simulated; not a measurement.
{"material": "amorphous Ca₀.₆Er₀.₄O₁.₀₃N₀.₁₁ on 4H-SiC", "family": "amorphous insulators on GaN and silicon carbide", "design": {"channel": "4H-SiC", "host": "Ca", "guest": "Er", "share": 0.4, "nitrogen": 0.1}, "what": "one periodic stack of amorphous Ca₀.₆Er₀.₄O₁.₀₃N₀.₁₁ and 4H-SiC(0001), with two interfaces", "formula": "Ca27Er18C120H24N6O57Si120", "method": "Quenched from the melt with the learned potential PET-MAD, and partly relaxed in r²SCAN (our DFT code) with the channel's inner planes held. The barriers use this stack's line-up, HSE06 edges for the channel, and dielectric-dependent PBE0 edges for the vibrating glass. The channel is two mirrored halves, whose backs are capped with hydrogen and face each other across a gap.", "check_against_measurements": {"summary": "Barriers for holes were compared with 18 photoemission values from three groups, mostly of simple oxides on GaN. A change of insulator within one group's values was 0.63 eV off, against 1.03 eV for predicting no change, but among the metal oxides alone it was hardly better than predicting no change. Barriers for electrons failed the same check (1.6 eV off, no better than no change), and oxynitrides, the interface's own dipole and the other properties are unchecked.", "properties": {"barrier for holes": {"bar": "missed, with an error in a change of 0.63 eV, where 0.5 was allowed and predicting no change gives 1.03", "least_change_taken_as_resolved": "0.65 eV"}}, "failed": {"barrier for electrons": "an error in a change of 1.63 eV, against a bar of 0.50 and 1.60 for predicting no change"}}, "known_limit": "Against 12 measured cases on GaN and SiC, ten of this method's conduction edges were within about 0.8 eV, as often high as low. MgO's was about 3 eV too low, and that of an oxide of Al and Ti 1.5 eV too high. So a change in the barrier for electrons between insulators was no better than predicting none. Where our DFT code holds a lanthanide's 4f shell in the core, it uses pslibrary's PAW files with an added f projector. That projector was set by agreement with VASP, so a repeat in VASP isn't wholly independent.", "caveats": ["The learned potential treated Er as Y. DFT has Er with its 4f shell in the core, so the edges leave out any 4f levels.", "By our own rule, a cell is partly crystallised if its cations' strongest Bragg peak is over half a perfect crystal's. Glassy ones have 0.15 to 0.4 of it, and some lie between.", "The hybrid's gaps of these glasses can miss those of real films by about 2 eV either way. Silica's is 9.9 eV against a measured 8.9 (Afanas'ev and Stesmans, 2000), and MgO's barriers on GaN are 2.3 eV for holes and 0.1 for electrons, against a measured 1.2 and 2.8 (Supardan and colleagues, 2019)."], "quench_ps": 14.1, "partly_crystallised": false, "strongest_bragg_peak_of_the_cations": 0.413, "barriers_ev": {"electrons": 0.057, "holes": 0.521}, "r2scan_gap_at_one_k_point_ev": 1.263, "largest_force_left_ev_angstrom": 0.141, "structure_from_learned_potential": {"lattice_angstrom": [[9.228, 5.328, 0.0], [-9.228, 5.328, 0.0], [0.0, 0.0, 51.479]], "sites_fractional": [["Si", 0.0051, 0.4966, 0.5336], ["Si", 0.1615, 0.83, 0.5342], ["Si", 0.0018, 0.0123, 0.5329], ["Si", 0.1705, 0.3367, 0.5333], ["Si", 0.3356, 0.6765, 0.5315], ["Si", 0.3361, 0.1598, 0.5332], ["Si", 0.4898, 0.496, 0.5332], ["Si", 0.6708, 0.8305, 0.5323], ["Si", 0.5047, 0.0019, 0.5328], ["Si", 0.6682, 0.3482, 0.5335], ["Si", 0.8353, 0.6681, 0.5249], ["Si", 0.8282, 0.1662, 0.5333], ["C", 0.1638, 0.6671, 0.5203], ["C", 0.3319, 0.9929, 0.5207], ["C", 0.173, 0.1706, 0.5205], ["C", 0.3321, 0.5052, 0.52], ["C", 0.5071, 0.8372, 0.5198], ["C", 0.4972, 0.334, 0.5206], ["C", 0.6634, 0.6604, 0.5201], ["C", 0.8315, 0.0015, 0.5201], ["C", 0.6665, 0.1753, 0.5212], ["C", 0.8399, 0.5029, 0.5199], ["C", 0.0001, 0.8395, 0.5209], ["C", 0.9994, 0.3293, 0.5207], ["Si", 0.1662, 0.6668, 0.4837], ["Si", 0.333, 0.9983, 0.4839], ["Si", 0.168, 0.1679, 0.4839], ["Si", 0.3327, 0.5003, 0.4835], ["Si", 0.5015, 0.8346, 0.4834], ["Si", 0.4987, 0.3328, 0.4838], ["Si", 0.665, 0.6652, 0.4827], ["Si", 0.8329, 0.0011, 0.4836], ["Si", 0.6664, 0.1683, 0.484], ["Si", 0.8346, 0.4994, 0.4828], ["Si", 0.0012, 0.8354, 0.4831], ["Si", 0.0001, 0.3323, 0.4839], ["C", 0.1667, 0.5, 0.4713], ["C", 0.3333, 0.8333, 0.4713], ["C", 0.1667, 1.0, 0.4713], ["C", 0.3333, 0.3333, 0.4713], ["C", 0.5, 0.6667, 0.4713], ["C", 0.5, 0.1667, 0.4713], ["C", 0.6667, 0.5, 0.4713], ["C", 0.8333, 0.8333, 0.4713], ["C", 0.6667, 1.0, 0.4713], ["C", 0.8333, 0.3333, 0.4713], ["C", 0.0, 0.6667, 0.4713], ["C", 0.0, 0.1667, 0.4713], ["Si", 0.1667, 0.5, 0.4345], ["Si", 0.3333, 0.8333, 0.4345], ["Si", 0.1667, 1.0, 0.4345], ["Si", 0.3333, 0.3333, 0.4345], ["Si", 0.5, 0.6667, 0.4345], ["Si", 0.5, 0.1667, 0.4345], ["Si", 0.6667, 0.5, 0.4345], ["Si", 0.8333, 0.8333, 0.4345], ["Si", 0.6667, 1.0, 0.4345], ["Si", 0.8333, 0.3333, 0.4345], ["Si", 0.0, 0.6667, 0.4345], ["Si", 0.0, 0.1667, 0.4345], ["C", 0.1667, 0.6667, 0.4223], ["C", 0.3333, 0.0, 0.4223], ["C", 0.1667, 0.1667, 0.4223], ["C", 0.3333, 0.5, 0.4223], ["C", 0.5, 0.8333, 0.4223], ["C", 0.5, 0.3333, 0.4223], ["C", 0.6667, 0.6667, 0.4223], ["C", 0.8333, 0.0, 0.4223], ["C", 0.6667, 0.1667, 0.4223], ["C", 0.8333, 0.5, 0.4223], ["C", 0.0, 0.8333, 0.4223], ["C", 0.0, 0.3333, 0.4223], ["Si", 0.1667, 0.6667, 0.3856], ["Si", 0.3333, 0.0, 0.3856], ["Si", 0.1667, 0.1667, 0.3856], ["Si", 0.3333, 0.5, 0.3856], ["Si", 0.5, 0.8333, 0.3856], ["Si", 0.5, 0.3333, 0.3856], ["Si", 0.6667, 0.6667, 0.3856], ["Si", 0.8333, 0.0, 0.3856], ["Si", 0.6667, 0.1667, 0.3856], ["Si", 0.8333, 0.5, 0.3856], ["Si", 0.0, 0.8333, 0.3856], ["Si", 0.0, 0.3333, 0.3856], ["C", 1.0, 0.5, 0.3735], ["C", 0.1667, 0.8333, 0.3735], ["C", 0.0, 0.0, 0.3735], ["C", 0.1667, 0.3333, 0.3735], ["C", 0.3333, 0.6667, 0.3735], ["C", 0.3333, 0.1667, 0.3735], ["C", 0.5, 0.5, 0.3735], ["C", 0.6667, 0.8333, 0.3735], ["C", 0.5, 1.0, 0.3735], ["C", 0.6667, 0.3333, 0.3735], ["C", 0.8333, 0.6667, 0.3735], ["C", 0.8333, 0.1667, 0.3735], ["Si", 1.0, 0.5, 0.3367], ["Si", 0.1667, 0.8333, 0.3367], ["Si", 0.0, 0.0, 0.3367], ["Si", 0.1667, 0.3333, 0.3367], ["Si", 0.3333, 0.6667, 0.3367], ["Si", 0.3333, 0.1667, 0.3367], ["Si", 0.5, 0.5, 0.3367], ["Si", 0.6667, 0.8333, 0.3367], ["Si", 0.5, 1.0, 0.3367], ["Si", 0.6667, 0.3333, 0.3367], ["Si", 0.8333, 0.6667, 0.3367], ["Si", 0.8333, 0.1667, 0.3367], ["C", 0.1667, 0.6667, 0.3244], ["C", 0.3333, 0.0, 0.3244], ["C", 0.1667, 0.1667, 0.3244], ["C", 0.3333, 0.5, 0.3244], ["C", 0.5, 0.8333, 0.3244], ["C", 0.5, 0.3333, 0.3244], ["C", 0.6667, 0.6667, 0.3244], ["C", 0.8333, 0.0, 0.3244], ["C", 0.6667, 0.1667, 0.3244], ["C", 0.8333, 0.5, 0.3244], ["C", 0.0, 0.8333, 0.3244], ["C", 0.0, 0.3333, 0.3244], ["H", 0.1667, 0.6667, 0.3037], ["H", 0.3333, 0.0, 0.3037], ["H", 0.1667, 0.1667, 0.3037], ["H", 0.3333, 0.5, 0.3037], ["H", 0.5, 0.8333, 0.3037], ["H", 0.5, 0.3333, 0.3037], ["H", 0.6667, 0.6667, 0.3037], ["H", 0.8333, 0.0, 0.3037], ["H", 0.6667, 0.1667, 0.3037], ["H", 0.8333, 0.5, 0.3037], ["H", 0.0, 0.8333, 0.3037], ["H", 0.0, 0.3333, 0.3037], ["Si", 0.0006, 0.5019, 0.0003], ["Si", 0.1687, 0.8388, 0.9998], ["Si", 0.9934, 0.9986, 0.996], ["Si", 0.1667, 0.3323, 0.9969], ["Si", 0.3306, 0.6657, 0.999], ["Si", 0.338, 0.1733, 0.9987], ["Si", 0.5052, 0.5107, 0.9995], ["Si", 0.668, 0.8389, 0.0081], ["Si", 0.4999, 0.0023, 0.9988], ["Si", 0.6716, 0.3424, 0.9992], ["Si", 0.8402, 0.6703, 0.0017], ["Si", 0.8302, 0.1725, 0.9983], ["C", 0.1679, 0.6702, 0.0121], ["C", 0.3366, 0.005, 0.0118], ["C", 0.1653, 0.1652, 0.0103], ["C", 0.3336, 0.5013, 0.0113], ["C", 0.4978, 0.8343, 0.0119], ["C", 0.5033, 0.3412, 0.0114], ["C", 0.6717, 0.6727, 0.013], ["C", 0.8344, 0.007, 0.0119], ["C", 0.6647, 0.1701, 0.0114], ["C", 0.8355, 0.5027, 0.0133], ["C", 0.0025, 0.8393, 0.0121], ["C", 0.0005, 0.3338, 0.0114], ["Si", 0.1665, 0.6668, 0.0487], ["Si", 0.3339, 0.0016, 0.0485], ["Si", 0.1663, 0.166, 0.0476], ["Si", 0.3322, 0.499, 0.0482], ["Si", 0.4985, 0.8335, 0.0495], ["Si", 0.4999, 0.3342, 0.0484], ["Si", 0.6672, 0.6666, 0.05], ["Si", 0.8353, 0.0027, 0.0493], ["Si", 0.6663, 0.1678, 0.0483], ["Si", 0.8339, 0.5, 0.0493], ["Si", 0.0014, 0.8353, 0.0486], ["Si", 0.0003, 0.3333, 0.0482], ["C", 0.1667, 0.5, 0.061], ["C", 0.3333, 0.8333, 0.061], ["C", 0.1667, 1.0, 0.061], ["C", 0.3333, 0.3333, 0.061], ["C", 0.5, 0.6667, 0.061], ["C", 0.5, 0.1667, 0.061], ["C", 0.6667, 0.5, 0.061], ["C", 0.8333, 0.8333, 0.061], ["C", 0.6667, 1.0, 0.061], ["C", 0.8333, 0.3333, 0.061], ["C", 0.0, 0.6667, 0.061], ["C", 0.0, 0.1667, 0.061], ["Si", 0.1667, 0.5, 0.0978], ["Si", 0.3333, 0.8333, 0.0978], ["Si", 0.1667, 1.0, 0.0978], ["Si", 0.3333, 0.3333, 0.0978], ["Si", 0.5, 0.6667, 0.0978], ["Si", 0.5, 0.1667, 0.0978], ["Si", 0.6667, 0.5, 0.0978], ["Si", 0.8333, 0.8333, 0.0978], ["Si", 0.6667, 1.0, 0.0978], ["Si", 0.8333, 0.3333, 0.0978], ["Si", 0.0, 0.6667, 0.0978], ["Si", 0.0, 0.1667, 0.0978], ["C", 0.1667, 0.6667, 0.1101], ["C", 0.3333, 0.0, 0.1101], ["C", 0.1667, 0.1667, 0.1101], ["C", 0.3333, 0.5, 0.1101], ["C", 0.5, 0.8333, 0.1101], ["C", 0.5, 0.3333, 0.1101], ["C", 0.6667, 0.6667, 0.1101], ["C", 0.8333, 0.0, 0.1101], ["C", 0.6667, 0.1667, 0.1101], ["C", 0.8333, 0.5, 0.1101], ["C", 0.0, 0.8333, 0.1101], ["C", 0.0, 0.3333, 0.1101], ["Si", 0.1667, 0.6667, 0.1467], ["Si", 0.3333, 0.0, 0.1467], ["Si", 0.1667, 0.1667, 0.1467], ["Si", 0.3333, 0.5, 0.1467], ["Si", 0.5, 0.8333, 0.1467], ["Si", 0.5, 0.3333, 0.1467], ["Si", 0.6667, 0.6667, 0.1467], ["Si", 0.8333, 0.0, 0.1467], ["Si", 0.6667, 0.1667, 0.1467], ["Si", 0.8333, 0.5, 0.1467], ["Si", 0.0, 0.8333, 0.1467], ["Si", 0.0, 0.3333, 0.1467], ["C", 1.0, 0.5, 0.1589], ["C", 0.1667, 0.8333, 0.1589], ["C", 0.0, 0.0, 0.1589], ["C", 0.1667, 0.3333, 0.1589], ["C", 0.3333, 0.6667, 0.1589], ["C", 0.3333, 0.1667, 0.1589], ["C", 0.5, 0.5, 0.1589], ["C", 0.6667, 0.8333, 0.1589], ["C", 0.5, 1.0, 0.1589], ["C", 0.6667, 0.3333, 0.1589], ["C", 0.8333, 0.6667, 0.1589], ["C", 0.8333, 0.1667, 0.1589], ["Si", 1.0, 0.5, 0.1956], ["Si", 0.1667, 0.8333, 0.1956], ["Si", 0.0, 0.0, 0.1956], ["Si", 0.1667, 0.3333, 0.1956], ["Si", 0.3333, 0.6667, 0.1956], ["Si", 0.3333, 0.1667, 0.1956], ["Si", 0.5, 0.5, 0.1956], ["Si", 0.6667, 0.8333, 0.1956], ["Si", 0.5, 1.0, 0.1956], ["Si", 0.6667, 0.3333, 0.1956], ["Si", 0.8333, 0.6667, 0.1956], ["Si", 0.8333, 0.1667, 0.1956], ["C", 0.1667, 0.6667, 0.2079], ["C", 0.3333, 0.0, 0.2079], ["C", 0.1667, 0.1667, 0.2079], ["C", 0.3333, 0.5, 0.2079], ["C", 0.5, 0.8333, 0.2079], ["C", 0.5, 0.3333, 0.2079], ["C", 0.6667, 0.6667, 0.2079], ["C", 0.8333, 0.0, 0.2079], ["C", 0.6667, 0.1667, 0.2079], ["C", 0.8333, 0.5, 0.2079], ["C", 0.0, 0.8333, 0.2079], ["C", 0.0, 0.3333, 0.2079], ["H", 0.1667, 0.6667, 0.2287], ["H", 0.3333, 0.0, 0.2287], ["H", 0.1667, 0.1667, 0.2287], ["H", 0.3333, 0.5, 0.2287], ["H", 0.5, 0.8333, 0.2287], ["H", 0.5, 0.3333, 0.2287], ["H", 0.6667, 0.6667, 0.2287], ["H", 0.8333, 0.0, 0.2287], ["H", 0.6667, 0.1667, 0.2287], ["H", 0.8333, 0.5, 0.2287], ["H", 0.0, 0.8333, 0.2287], ["H", 0.0, 0.3333, 0.2287], ["Er", 0.2137, 0.3783, 0.8871], ["Er", 0.313, 0.826, 0.9406], ["O", 0.4203, 0.4383, 0.8666], ["Ca", 0.0132, 0.9232, 0.5962], ["O", 0.0936, 0.3596, 0.8502], ["O", 0.0057, 0.0371, 0.5634], ["O", 0.5478, 0.027, 0.6162], ["O", 0.3565, 0.1852, 0.9666], ["O", 0.3492, 0.1404, 0.5643], ["O", 0.3207, 0.273, 0.6666], ["Er", 0.5659, 0.333, 0.8231], ["Ca", 0.4465, 0.4826, 0.6469], ["O", 0.4998, 0.1569, 0.7344], ["N", 0.8637, 0.6987, 0.6152], ["Ca", 0.545, 0.1776, 0.9421], ["O", 0.7233, 0.2664, 0.84], ["Ca", 0.4847, 0.6297, 0.8399], ["Ca", 0.1088, 0.1565, 0.6463], ["O", 0.2127, 0.3807, 0.6176], ["O", 0.0143, 0.2577, 0.6732], ["O", 0.4221, 0.4454, 0.7305], ["O", 0.3492, 0.5822, 0.674], ["Ca", 0.0366, 0.2198, 0.7745], ["O", 0.0058, 0.4803, 0.5647], ["Er", 0.9929, 0.2805, 0.593], ["Ca", 0.8015, 0.8127, 0.8123], ["N", 0.2822, 0.3222, 0.7879], ["O", 0.6262, 0.5627, 0.8206], ["O", 0.8107, 0.6899, 0.9161], ["Ca", 0.4426, 0.8166, 0.6494], ["N", 0.8868, 0.3705, 0.6193], ["O", 0.1988, 0.1982, 0.9111], ["Ca", 0.548, 0.6689, 0.702], ["O", 0.5479, 0.3487, 0.9147], ["O", 0.3419, 0.5295, 0.9166], ["Er", 0.7785, 0.4832, 0.6515], ["O", 0.9758, 0.0745, 0.8113], ["O", 0.649, 0.8559, 0.8329], ["Ca", 0.6937, 0.268, 0.7574], ["O", 0.3579, 0.179, 0.8407], ["Ca", 0.7369, 0.7697, 0.9496], ["O", 0.683, 0.4025, 0.5636], ["Er", 0.6659, 0.5841, 0.5915], ["O", 0.871, 0.5487, 0.8733], ["Er", 0.9054, 0.3723, 0.8674], ["Er", 0.9798, 0.1764, 0.9414], ["Ca", 0.0099, 0.6061, 0.5991], ["O", 0.6628, 0.6055, 0.6676], ["O", 0.2553, 0.7162, 0.6154], ["Er", 0.3832, 0.3849, 0.9411], ["O", 0.3303, 0.6741, 0.9676], ["O", 0.5747, 0.3478, 0.7797], ["Ca", 0.1689, 0.0199, 0.9426], ["O", 0.3496, 0.9417, 0.6698], ["O", 0.8375, 0.6676, 0.9704], ["Ca", 0.3786, 0.183, 0.8861], ["O", 0.8825, 0.0543, 0.6142], ["O", 0.1391, 0.8227, 0.566], ["O", 0.5195, 0.0029, 0.5646], ["O", 0.7794, 0.1462, 0.778], ["Ca", 0.7842, 0.1631, 0.6484], ["Ca", 0.0116, 0.7487, 0.8929], ["Ca", 0.2417, 0.3601, 0.6974], ["O", 0.9648, 0.0998, 0.7374], ["Er", 0.3844, 0.2584, 0.7529], ["O", 0.8185, 0.1684, 0.9668], ["O", 0.0025, 0.6112, 0.6625], ["O", 0.9946, 0.5042, 0.9689], ["Er", 0.6753, 0.9525, 0.5919], ["O", 0.176, 0.8504, 0.9682], ["Ca", 0.1084, 0.4809, 0.6525], ["O", 0.5529, 0.6993, 0.6134], ["Ca", 0.6513, 0.5295, 0.8869], ["O", 0.6821, 0.8074, 0.5634], ["Ca", 0.6637, 0.2575, 0.5954], ["N", 0.9597, 0.984, 0.9632], ["O", 0.8109, 0.1568, 0.5654], ["Ca", 0.4361, 0.1629, 0.65], ["O", 0.4718, 0.4964, 0.565], ["Er", 0.8578, 0.5383, 0.9422], ["O", 0.3421, 0.0042, 0.9159], ["O", 0.9923, 0.3319, 0.9062], ["Ca", 0.7654, 0.0889, 0.8212], ["Ca", 0.533, 0.0467, 0.7002], ["O", 0.6756, 0.9287, 0.6637], ["O", 0.6858, 0.3588, 0.9676], ["Ca", 0.1521, 0.5071, 0.9401], ["Er", 0.3365, 0.5835, 0.5937], ["O", 0.5526, 0.3839, 0.6166], ["Er", 0.7775, 0.811, 0.6463], ["N", 0.984, 0.935, 0.6664], ["O", 0.638, 0.9097, 0.7177], ["Er", 0.1188, 0.8422, 0.6569], ["O", 0.2317, 0.0287, 0.6185], ["N", 0.1695, 0.3283, 0.9638], ["O", 0.4922, 0.9866, 0.9672], ["O", 0.0937, 0.6704, 0.9226], ["Ca", 0.8847, 0.0371, 0.6956], ["Ca", 0.3253, 0.2749, 0.592], ["Er", 0.1938, 0.2334, 0.8262], ["O", 0.7059, 0.7693, 0.773], ["O", 0.6593, 0.2569, 0.6682], ["O", 0.34, 0.7068, 0.5623], ["Er", 0.3356, 0.931, 0.5925], ["Ca", 0.5315, 0.5451, 0.7779], ["O", 0.1837, 0.3508, 0.565], ["Er", 0.7488, 0.9609, 0.7537], ["O", 0.531, 0.5451, 0.9683]]}, "structure_after_r2scan": {"lattice_angstrom": [[9.228, 5.328, 0.0], [-9.228, 5.328, 0.0], [0.0, 0.0, 51.479]], "sites_fractional": [["Si", 0.0047, 0.4944, 0.534], ["Si", 0.1621, 0.8282, 0.5336], ["Si", 0.0024, 0.0115, 0.5334], ["Si", 0.1698, 0.335, 0.5335], ["Si", 0.3359, 0.6756, 0.5322], ["Si", 0.3372, 0.1588, 0.5329], ["Si", 0.4897, 0.4932, 0.5331], ["Si", 0.6697, 0.8274, 0.5321], ["Si", 0.5045, 0.0006, 0.533], ["Si", 0.6679, 0.3458, 0.5334], ["Si", 0.8351, 0.6664, 0.5253], ["Si", 0.8281, 0.1633, 0.5333], ["C", 0.1643, 0.6649, 0.5205], ["C", 0.3323, 0.9919, 0.5204], ["C", 0.173, 0.1695, 0.5207], ["C", 0.3319, 0.5042, 0.5205], ["C", 0.5062, 0.8355, 0.52], ["C", 0.4978, 0.3325, 0.5204], ["C", 0.6631, 0.6584, 0.52], ["C", 0.8316, 0.9993, 0.5203], ["C", 0.6668, 0.1735, 0.5214], ["C", 0.84, 0.5016, 0.5201], ["C", 1.0, 0.8383, 0.5211], ["C", 0.999, 0.3274, 0.5209], ["Si", 0.1664, 0.6662, 0.4839], ["Si", 0.3333, 0.9979, 0.4838], ["Si", 0.1679, 0.1678, 0.484], ["Si", 0.3325, 0.5002, 0.4838], ["Si", 0.5013, 0.8343, 0.4836], ["Si", 0.4988, 0.3326, 0.4838], ["Si", 0.665, 0.6647, 0.4827], ["Si", 0.833, 0.0007, 0.4837], ["Si", 0.6663, 0.168, 0.4842], ["Si", 0.8348, 0.4995, 0.4829], ["Si", 0.0008, 0.835, 0.4831], ["Si", 0.0001, 0.3319, 0.4841], ["C", 0.1667, 0.5, 0.4713], ["C", 0.3333, 0.8333, 0.4713], ["C", 0.1667, 1.0, 0.4713], ["C", 0.3333, 0.3333, 0.4713], ["C", 0.5, 0.6667, 0.4713], ["C", 0.5, 0.1667, 0.4713], ["C", 0.6667, 0.5, 0.4713], ["C", 0.8333, 0.8333, 0.4713], ["C", 0.6667, 1.0, 0.4713], ["C", 0.8333, 0.3333, 0.4713], ["C", 0.0, 0.6667, 0.4713], ["C", 0.0, 0.1667, 0.4713], ["Si", 0.1667, 0.5, 0.4345], ["Si", 0.3333, 0.8333, 0.4345], ["Si", 0.1667, 1.0, 0.4345], ["Si", 0.3333, 0.3333, 0.4345], ["Si", 0.5, 0.6667, 0.4345], ["Si", 0.5, 0.1667, 0.4345], ["Si", 0.6667, 0.5, 0.4345], ["Si", 0.8333, 0.8333, 0.4345], ["Si", 0.6667, 1.0, 0.4345], ["Si", 0.8333, 0.3333, 0.4345], ["Si", 0.0, 0.6667, 0.4345], ["Si", 0.0, 0.1667, 0.4345], ["C", 0.1667, 0.6667, 0.4223], ["C", 0.3333, 0.0, 0.4223], ["C", 0.1667, 0.1667, 0.4223], ["C", 0.3333, 0.5, 0.4223], ["C", 0.5, 0.8333, 0.4223], ["C", 0.5, 0.3333, 0.4223], ["C", 0.6667, 0.6667, 0.4223], ["C", 0.8333, 0.0, 0.4223], ["C", 0.6667, 0.1667, 0.4223], ["C", 0.8333, 0.5, 0.4223], ["C", 0.0, 0.8333, 0.4223], ["C", 0.0, 0.3333, 0.4223], ["Si", 0.1667, 0.6667, 0.3856], ["Si", 0.3333, 0.0, 0.3856], ["Si", 0.1667, 0.1667, 0.3856], ["Si", 0.3333, 0.5, 0.3856], ["Si", 0.5, 0.8333, 0.3856], ["Si", 0.5, 0.3333, 0.3856], ["Si", 0.6667, 0.6667, 0.3856], ["Si", 0.8333, 0.0, 0.3856], ["Si", 0.6667, 0.1667, 0.3856], ["Si", 0.8333, 0.5, 0.3856], ["Si", 0.0, 0.8333, 0.3856], ["Si", 0.0, 0.3333, 0.3856], ["C", 1.0, 0.5, 0.3735], ["C", 0.1667, 0.8333, 0.3735], ["C", 0.0, 0.0, 0.3735], ["C", 0.1667, 0.3333, 0.3735], ["C", 0.3333, 0.6667, 0.3735], ["C", 0.3333, 0.1667, 0.3735], ["C", 0.5, 0.5, 0.3735], ["C", 0.6667, 0.8333, 0.3735], ["C", 0.5, 1.0, 0.3735], ["C", 0.6667, 0.3333, 0.3735], ["C", 0.8333, 0.6667, 0.3735], ["C", 0.8333, 0.1667, 0.3735], ["Si", 1.0, 0.5, 0.3367], ["Si", 0.1667, 0.8333, 0.3367], ["Si", 0.0, 0.0, 0.3367], ["Si", 0.1667, 0.3333, 0.3367], ["Si", 0.3333, 0.6667, 0.3367], ["Si", 0.3333, 0.1667, 0.3367], ["Si", 0.5, 0.5, 0.3367], ["Si", 0.6667, 0.8333, 0.3367], ["Si", 0.5, 1.0, 0.3367], ["Si", 0.6667, 0.3333, 0.3367], ["Si", 0.8333, 0.6667, 0.3367], ["Si", 0.8333, 0.1667, 0.3367], ["C", 0.1667, 0.6667, 0.3244], ["C", 0.3333, 0.0, 0.3244], ["C", 0.1667, 0.1667, 0.3244], ["C", 0.3333, 0.5, 0.3244], ["C", 0.5, 0.8333, 0.3244], ["C", 0.5, 0.3333, 0.3244], ["C", 0.6667, 0.6667, 0.3244], ["C", 0.8333, 0.0, 0.3244], ["C", 0.6667, 0.1667, 0.3244], ["C", 0.8333, 0.5, 0.3244], ["C", 0.0, 0.8333, 0.3244], ["C", 0.0, 0.3333, 0.3244], ["H", 0.1667, 0.6667, 0.3037], ["H", 0.3333, 0.0, 0.3037], ["H", 0.1667, 0.1667, 0.3037], ["H", 0.3333, 0.5, 0.3037], ["H", 0.5, 0.8333, 0.3037], ["H", 0.5, 0.3333, 0.3037], ["H", 0.6667, 0.6667, 0.3037], ["H", 0.8333, 0.0, 0.3037], ["H", 0.6667, 0.1667, 0.3037], ["H", 0.8333, 0.5, 0.3037], ["H", 0.0, 0.8333, 0.3037], ["H", 0.0, 0.3333, 0.3037], ["Si", 0.9995, 0.4992, 0.0006], ["Si", 0.166, 0.8356, 0.0005], ["Si", 0.9892, 0.9939, 0.9966], ["Si", 0.1638, 0.3288, 0.997], ["Si", 0.3289, 0.6627, 0.999], ["Si", 0.3349, 0.1699, 0.9987], ["Si", 0.5018, 0.5062, 0.9989], ["Si", 0.6668, 0.837, 0.0078], ["Si", 0.4976, 0.9995, 0.999], ["Si", 0.6694, 0.3387, 0.999], ["Si", 0.839, 0.667, 0.0016], ["Si", 0.8284, 0.1698, 0.9989], ["C", 0.1667, 0.6679, 0.0122], ["C", 0.3343, 0.0027, 0.0119], ["C", 0.163, 0.1622, 0.0103], ["C", 0.3318, 0.4986, 0.0111], ["C", 0.4965, 0.8318, 0.0118], ["C", 0.5013, 0.3381, 0.0111], ["C", 0.6694, 0.6695, 0.0124], ["C", 0.8324, 0.0047, 0.0124], ["C", 0.6628, 0.1676, 0.0114], ["C", 0.8337, 0.4997, 0.0132], ["C", 0.9998, 0.8358, 0.0123], ["C", 0.9993, 0.3319, 0.0116], ["Si", 0.1663, 0.6662, 0.0487], ["Si", 0.3337, 0.0014, 0.0485], ["Si", 0.1658, 0.1652, 0.0476], ["Si", 0.3318, 0.4984, 0.048], ["Si", 0.4985, 0.833, 0.0495], ["Si", 0.4995, 0.3337, 0.0482], ["Si", 0.6669, 0.6664, 0.0498], ["Si", 0.8346, 0.002, 0.0494], ["Si", 0.6658, 0.1674, 0.0483], ["Si", 0.8337, 0.4995, 0.0492], ["Si", 0.0009, 0.8346, 0.0487], ["Si", 0.0001, 0.3329, 0.0482], ["C", 0.1667, 0.5, 0.061], ["C", 0.3333, 0.8333, 0.061], ["C", 0.1667, 1.0, 0.061], ["C", 0.3333, 0.3333, 0.061], ["C", 0.5, 0.6667, 0.061], ["C", 0.5, 0.1667, 0.061], ["C", 0.6667, 0.5, 0.061], ["C", 0.8333, 0.8333, 0.061], ["C", 0.6667, 1.0, 0.061], ["C", 0.8333, 0.3333, 0.061], ["C", 0.0, 0.6667, 0.061], ["C", 0.0, 0.1667, 0.061], ["Si", 0.1667, 0.5, 0.0978], ["Si", 0.3333, 0.8333, 0.0978], ["Si", 0.1667, 1.0, 0.0978], ["Si", 0.3333, 0.3333, 0.0978], ["Si", 0.5, 0.6667, 0.0978], ["Si", 0.5, 0.1667, 0.0978], ["Si", 0.6667, 0.5, 0.0978], ["Si", 0.8333, 0.8333, 0.0978], ["Si", 0.6667, 1.0, 0.0978], ["Si", 0.8333, 0.3333, 0.0978], ["Si", 0.0, 0.6667, 0.0978], ["Si", 0.0, 0.1667, 0.0978], ["C", 0.1667, 0.6667, 0.1101], ["C", 0.3333, 0.0, 0.1101], ["C", 0.1667, 0.1667, 0.1101], ["C", 0.3333, 0.5, 0.1101], ["C", 0.5, 0.8333, 0.1101], ["C", 0.5, 0.3333, 0.1101], ["C", 0.6667, 0.6667, 0.1101], ["C", 0.8333, 0.0, 0.1101], ["C", 0.6667, 0.1667, 0.1101], ["C", 0.8333, 0.5, 0.1101], ["C", 0.0, 0.8333, 0.1101], ["C", 0.0, 0.3333, 0.1101], ["Si", 0.1667, 0.6667, 0.1467], ["Si", 0.3333, 0.0, 0.1467], ["Si", 0.1667, 0.1667, 0.1467], ["Si", 0.3333, 0.5, 0.1467], ["Si", 0.5, 0.8333, 0.1467], ["Si", 0.5, 0.3333, 0.1467], ["Si", 0.6667, 0.6667, 0.1467], ["Si", 0.8333, 0.0, 0.1467], ["Si", 0.6667, 0.1667, 0.1467], ["Si", 0.8333, 0.5, 0.1467], ["Si", 0.0, 0.8333, 0.1467], ["Si", 0.0, 0.3333, 0.1467], ["C", 1.0, 0.5, 0.1589], ["C", 0.1667, 0.8333, 0.1589], ["C", 0.0, 0.0, 0.1589], ["C", 0.1667, 0.3333, 0.1589], ["C", 0.3333, 0.6667, 0.1589], ["C", 0.3333, 0.1667, 0.1589], ["C", 0.5, 0.5, 0.1589], ["C", 0.6667, 0.8333, 0.1589], ["C", 0.5, 1.0, 0.1589], ["C", 0.6667, 0.3333, 0.1589], ["C", 0.8333, 0.6667, 0.1589], ["C", 0.8333, 0.1667, 0.1589], ["Si", 1.0, 0.5, 0.1956], ["Si", 0.1667, 0.8333, 0.1956], ["Si", 0.0, 0.0, 0.1956], ["Si", 0.1667, 0.3333, 0.1956], ["Si", 0.3333, 0.6667, 0.1956], ["Si", 0.3333, 0.1667, 0.1956], ["Si", 0.5, 0.5, 0.1956], ["Si", 0.6667, 0.8333, 0.1956], ["Si", 0.5, 1.0, 0.1956], ["Si", 0.6667, 0.3333, 0.1956], ["Si", 0.8333, 0.6667, 0.1956], ["Si", 0.8333, 0.1667, 0.1956], ["C", 0.1667, 0.6667, 0.2079], ["C", 0.3333, 0.0, 0.2079], ["C", 0.1667, 0.1667, 0.2079], ["C", 0.3333, 0.5, 0.2079], ["C", 0.5, 0.8333, 0.2079], ["C", 0.5, 0.3333, 0.2079], ["C", 0.6667, 0.6667, 0.2079], ["C", 0.8333, 0.0, 0.2079], ["C", 0.6667, 0.1667, 0.2079], ["C", 0.8333, 0.5, 0.2079], ["C", 0.0, 0.8333, 0.2079], ["C", 0.0, 0.3333, 0.2079], ["H", 0.1667, 0.6667, 0.2287], ["H", 0.3333, 0.0, 0.2287], ["H", 0.1667, 0.1667, 0.2287], ["H", 0.3333, 0.5, 0.2287], ["H", 0.5, 0.8333, 0.2287], ["H", 0.5, 0.3333, 0.2287], ["H", 0.6667, 0.6667, 0.2287], ["H", 0.8333, 0.0, 0.2287], ["H", 0.6667, 0.1667, 0.2287], ["H", 0.8333, 0.5, 0.2287], ["H", 0.0, 0.8333, 0.2287], ["H", 0.0, 0.3333, 0.2287], ["Er", 0.1815, 0.3436, 0.8879], ["Er", 0.303, 0.8199, 0.9424], ["O", 0.3559, 0.3662, 0.8628], ["Ca", 0.0146, 0.896, 0.5931], ["O", 0.0521, 0.3075, 0.8518], ["O", 0.0071, 0.0359, 0.5642], ["O", 0.54, 0.9914, 0.6164], ["O", 0.3496, 0.1799, 0.9665], ["O", 0.3533, 0.1395, 0.5637], ["O", 0.3211, 0.2425, 0.665], ["Er", 0.5366, 0.2664, 0.8244], ["Ca", 0.4442, 0.4569, 0.646], ["O", 0.4567, 0.0792, 0.7377], ["N", 0.8584, 0.6792, 0.6133], ["Ca", 0.5345, 0.1716, 0.9422], ["O", 0.6946, 0.2084, 0.8422], ["Ca", 0.4504, 0.5594, 0.8358], ["Ca", 0.1033, 0.1288, 0.6467], ["O", 0.2023, 0.357, 0.618], ["O", 0.0154, 0.2261, 0.6757], ["O", 0.3921, 0.357, 0.7365], ["O", 0.35, 0.5541, 0.6747], ["Ca", 0.0202, 0.1594, 0.7793], ["O", 0.0053, 0.4745, 0.5651], ["Er", 0.9879, 0.2588, 0.5936], ["Ca", 0.7801, 0.7465, 0.8139], ["N", 0.2683, 0.2697, 0.7934], ["O", 0.6076, 0.4959, 0.8227], ["O", 0.8039, 0.6656, 0.9153], ["Ca", 0.4358, 0.7864, 0.6463], ["N", 0.8702, 0.3348, 0.6194], ["O", 0.1753, 0.1768, 0.9126], ["Ca", 0.5694, 0.6902, 0.6943], ["O", 0.5237, 0.3326, 0.9138], ["O", 0.3235, 0.5022, 0.9146], ["Er", 0.7681, 0.4465, 0.6505], ["O", 0.9611, 0.0173, 0.816], ["O", 0.6263, 0.7878, 0.8342], ["Ca", 0.6522, 0.1768, 0.7604], ["O", 0.3331, 0.1169, 0.8425], ["Ca", 0.7339, 0.7543, 0.9485], ["O", 0.6817, 0.3945, 0.564], ["Er", 0.6538, 0.5536, 0.5921], ["O", 0.8573, 0.5126, 0.8733], ["Er", 0.8767, 0.3271, 0.8683], ["Er", 0.974, 0.1668, 0.9427], ["Ca", 0.9984, 0.5748, 0.6016], ["O", 0.6651, 0.5806, 0.6653], ["O", 0.2497, 0.6873, 0.6145], ["Er", 0.372, 0.3732, 0.9408], ["O", 0.3271, 0.6681, 0.9673], ["O", 0.5419, 0.2656, 0.7822], ["Ca", 0.1581, 0.0088, 0.9432], ["O", 0.3391, 0.9044, 0.6691], ["O", 0.8383, 0.6618, 0.9701], ["Ca", 0.3541, 0.1572, 0.8869], ["O", 0.8764, 0.0357, 0.6145], ["O", 0.1418, 0.8191, 0.5654], ["O", 0.5194, 0.0001, 0.5649], ["O", 0.761, 0.0732, 0.7803], ["Ca", 0.7736, 0.127, 0.649], ["Ca", 0.0021, 0.7178, 0.8914], ["Ca", 0.2653, 0.3318, 0.6988], ["O", 0.9603, 0.0324, 0.7421], ["Er", 0.3452, 0.1763, 0.7581], ["O", 0.8181, 0.1644, 0.9674], ["O", 0.9949, 0.5811, 0.6591], ["O", 0.9948, 0.4993, 0.9692], ["Er", 0.6802, 0.947, 0.5904], ["O", 0.1695, 0.8446, 0.9689], ["Ca", 0.1054, 0.4486, 0.6544], ["O", 0.5332, 0.6536, 0.6135], ["Ca", 0.6457, 0.506, 0.8859], ["O", 0.6771, 0.8009, 0.5631], ["Ca", 0.6509, 0.2306, 0.5932], ["N", 0.9501, 0.9746, 0.9639], ["O", 0.8093, 0.1476, 0.5656], ["Ca", 0.431, 0.1269, 0.6487], ["O", 0.47, 0.4881, 0.565], ["Er", 0.8578, 0.5296, 0.9433], ["O", 0.3347, 0.9943, 0.9176], ["O", 0.9683, 0.3048, 0.9072], ["Ca", 0.7469, 0.0262, 0.8248], ["Ca", 0.51, 0.0045, 0.7014], ["O", 0.6623, 0.8784, 0.6646], ["O", 0.6837, 0.3535, 0.9673], ["Ca", 0.1491, 0.4992, 0.94], ["Er", 0.3275, 0.557, 0.5918], ["O", 0.5488, 0.3566, 0.6164], ["Er", 0.7833, 0.7843, 0.6445], ["N", 0.9821, 0.9039, 0.6664], ["O", 0.6431, 0.8947, 0.7196], ["Er", 0.1151, 0.8132, 0.6545], ["O", 0.225, 0.9851, 0.618], ["N", 0.1631, 0.321, 0.9638], ["O", 0.4857, 0.9815, 0.9674], ["O", 0.0885, 0.6613, 0.9235], ["Ca", 0.8992, 0.0099, 0.6982], ["Ca", 0.3143, 0.2528, 0.5922], ["Er", 0.1812, 0.1865, 0.8311], ["O", 0.6851, 0.7059, 0.7743], ["O", 0.6528, 0.2272, 0.6679], ["O", 0.3419, 0.7048, 0.5635], ["Er", 0.3303, 0.8917, 0.5914], ["Ca", 0.5153, 0.4751, 0.7764], ["O", 0.1808, 0.3463, 0.5655], ["Er", 0.7432, 0.9023, 0.7553], ["O", 0.5226, 0.5345, 0.9674]]}, "definitions": "The barrier for holes is the channel's valence edge less the insulator's, and that for electrons is the insulator's conduction edge less the channel's. By our own rule, the glass's valence edge passes over one filled level for every 20 anions, which in oxides usually puts it 0.2 to 0.7 eV under the highest, and with nitrogen can put it further. Its conduction edge passes over up to as many empty levels that are spread over fewer than ten atoms.", "run_times": ["r²SCAN and HSE06 on the channel's crystal in our DFT code (8 atoms): 8 s on 16 vCPUs (Intel Xeon).", "melt, quench and vibrations of the glass with PET-MAD, 6 runs (107 atoms): 1,813 to 2,863 s each on 4 vCPUs (AMD EPYC).", "r²SCAN relaxation of the glass in our DFT code, 6 runs (107 atoms): 202 to 1,010 s each on 16 vCPUs (Intel Xeon).", "levels of the glass in our DFT code, once with HSE06 and twice with dielectric-dependent PBE0, 6 runs (107 atoms): 439 to 686 s each on 16 vCPUs (AMD EPYC, Intel Xeon).", "melt and quench of the insulator on the channel with PET-MAD, 10 runs (276 atoms): 507 to 1,521 s each on 16 vCPUs (AMD EPYC, Intel Xeon).", "r²SCAN relaxation of the stack in our DFT code, 10 runs (372 atoms): 309 to 930 s each on 16 vCPUs (AMD EPYC, Intel Xeon)."]}